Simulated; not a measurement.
{"formula": "VO", "space_group": "Pmmn", "property": "the paramagnet's gap, local moments and mass enhancement, from its d electrons' repulsion", "method": {"name": "DFT+DMFT, starting from the crystal as relaxed in r²SCAN+U (U = 1 eV on V)", "program": "w2dynamics 1.1.5; Quantum ESPRESSO 7.5; TRIQS 4.0.2", "settings": {"double_counting": "following", "kelvin": 600, "anion_u": true}, "run_in": "r²SCAN+DMFT at 600 K", "by_quantity": ["band gap: r²SCAN+DMFT at 600 K, paramagnetic"], "in_general": "Dynamical mean-field theory solves open d shells' density–density repulsion by quantum Monte Carlo, without magnetic order, spin–orbit coupling or correlations between atoms. It starts from DFT, with a fixed U lowering anions' p levels. U is from linear response (±0.5 eV), and J 70% of the atom's. Gaps are mostly within 1 eV of measurement (Fe₂O₃'s is nearly doubled), γ within about threefold. Some Mott insulators stay metallic. Its bands are r²SCAN's, or PBEsol's if that loop fails, lets a d count run away or loses a high spin. In our tests its gaps on r²SCAN's and PBEsol's bands differed by up to about 0.8 eV, either way. On r²SCAN's its γ was lower in 9 of 10 metals, typically by 15%, and so further below measurement in 8. On r²SCAN's bands over a third of the high-spin oxides of Mn, Fe and Co didn't settle, and so got no values. On PBEsol's, the fluoride MnF₂'s gap is 2 to 4 eV too narrow. Quantum ESPRESSO gives the bands and U. TRIQS gives the orbitals and lattice sums, and w2dynamics the Monte Carlo, which TRIQS repeats. Our own scripts run the loop, fit the self-energy, and derive gaps, masses and γ.", "caveats": ["A broad band may give none, though it holds many states. The gap is found from a self-energy that is continued from imaginary frequencies, so gaps that differ by under about 0.4 eV may differ only by noise.", "Hund's coupling, the double counting and the use of a U on anions were chosen here to suit measured gaps, masses and heat capacities, perhaps including this crystal's.", "Real VO has many of both its V and its O sites empty. This is the ideal structure, with none empty."]}, "notes": ["DFT+DMFT of the paramagnet at 600 K, by w2dynamics and TRIQS on Quantum ESPRESSO's r²SCAN bands without spin (with a GGA's pseudopotentials). The p levels are lowered by a fixed U, from linear response in other compounds: 8 eV on O. The d shells have U from linear response in PBEsol and J at 70% of the free atom's: 5.7 and 0.64 eV for V."], "values": {"paramagnet's_state_by_DMFT_(insulator_semimetal_bad_metal_damped_metal_or_Fermi_liquid)": "insulator", "paramagnet's_gap_by_DMFT_in_eV": 2.5, "magnetic_ions'_share_of_the_states_at_the_poorer_edge_of_the_gap_by_DMFT_taken_as_0_if_there_is_no_gap_or_a_wide_band_sets_it_in_%": 92, "mass_enhancement_by_DMFT": null, "electronic_heat_capacity_coefficient_γ_by_DMFT_per_formula_unit_in_mJ/(mol_K²)": null, "paramagnet's_largest_lasting_local_moment_along_one_axis_by_DMFT_in_μB": 2.9, "largest_instantaneous_local_moment_along_one_axis_by_DMFT_in_μB": 2.94}, "structure": {"origin_choice": 2, "cell": {"a": 3.149, "b": 4.299, "c": 2.958}, "sites": [["V", "2a", 0.25, 0.25, 0.2146], ["O", "2b", 0.25, 0.75, 0.2819]], "relaxed_in": "r²SCAN+U (U = 1 eV on V)", "starting_structure": "a calculated one from the Materials Project"}, "notes_on_the_results": {"notes": ["The paramagnet is an insulator, with a gap of 2.5 eV, where the bands have none. In their nearest 0.5 eV, the main bodies of states are 92% V d on the filled side and 96% V d on the empty one. They begin 0.2 eV further apart than the gap's edges, so the few states that set it may be of another kind.", "V's d shell holds 3.39 electrons with its share of the bonds (3.52 in the bands), and that number fluctuates by ±0.62. Electrons in each orbital, lowest level first (x lies along a, and z at right angles to a and b): t₂g 1.03; t₂g (dyz) 1.02; t₂g (dxy) 1.03; eg 0.16; eg (dxz) 0.15.", "V's moment is 2.94 μB at any instant, as a root mean square along one axis, and 2.86 μB of that lasts rather than being screened. Its d states peak at about −1.7 and +3.2 eV from the middle of the gap. Peaks that lie over 1 eV away are rough, and may merge. A broad band may give none, though it holds many states. The gap is found from a self-energy that is continued from imaginary frequencies, so gaps that differ by under about 0.4 eV may differ only by noise."], "on_the_method": {"caveats": ["In their nearest 0.5 eV, the main bodies of states are 92% V d on the filled side and 96% V d on the empty one. They begin 0.2 eV further apart than the gap's edges, so the few states that set it may be of another kind."]}}, "run_times": {"this_calculation": ["Quantum ESPRESSO, DFPT@PBEsol linear-response Hubbard U with its ground state (4 atoms, 1 perturbed atom, coarse k- and q-meshes): 1.9 min on 16 vCPUs (Intel Xeon)."]}}